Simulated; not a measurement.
{"step": "cyclo[C(CHCHO)CHCHCHCH]* → cyclo[C(CHCH)CHCHCHCH]* + O*", "face": "Rh(100)", "about": "Part of a network of reactions for the thermal atomic layer deposition of Rh on itself. The slab was cut from the crystal at rev-vdW-DF2's lattice (a = 3.811 Å), and is 7.6 Å thick, with its lowest 60% of atoms held. In rev-vdW-DF2 its surface energy is 14% above that of the lowest face that was tried, (111). In rev-vdW-DF2's tests of this slab with Cl, CO and an adatom, a finer k-mesh than the energies' moved an energy of adsorption by up to 0.01 eV (0.6%), a wider cell (where the site was the same) by 0.007 eV (0.4%), and more held layers by 0.02 eV (1.1%), where the percentages are of those energies' mean size.", "method": "Plane-wave PAW DFT in our DFT code. rev-vdW-DF2 made the structures and vibrations, from starts that learned potentials proposed, and r²SCAN+rVV10, optB88-vdW and RPBE are single points on those structures. optB88-vdW is close kin to rev-vdW-DF2, so their agreement shows little, and RPBE has no dispersion, so it binds large fragments too weakly. A star marks what is adsorbed. Each fragment is alone in its cell on a clean face, where a film that grows is crowded and rough. Energies are electronic, with no zero-point energy unless they say so. The slab is Rh80, with its lowest 48 atoms held, in a cell of 1.16 nm² by 22.5 Å, with a dipole correction. Its k-mesh is 2×2 shifted for structures and 3×3 for energies, which are extrapolated from a Gaussian smearing of 0.2 eV. Each energy had a search for lower electronic states. rev-vdW-DF2's also tested for a magnet, and the other methods have spin only where it found one. Wavenumbers are with the slab held still, so by the reduced mass the stretch of a bond to one of its atoms is too low, by up to about half where that atom is much the lighter. Reactants and products are each at their lowest found, and apart, from runs that aren't among those timed here. Free molecules and solids were relaxed in rev-vdW-DF2 too, in cells and meshes of their own, and each method has one cutoff for them and the slab. Atoms count as bonded within 1.22 times the sum of their covalent radii plus 0.1 Å, and hollows of different stacking aren't told apart.", "search": "The learned potential PET-MAD began 18 scans and 40 guesses with the bonds half made, and refined the lowest, which it also tried at 24 other places. Another learned potential climbed from 32 copies of the lowest tops. DFT tried 3 of the lowest paths, and a lower one may exist. Moves between sites and conformers are taken to be faster than the step. One calculator jumped between all these structures, which is the likely cause of any warning on its trajectory's energy.", "known_errors": ["Against 15 barriers of small molecules on Ru, Rh, Ir and NiAl, derived from measurements (three are those of functionals that match molecular beams, one of them RPBE), the mean absolute error was 0.41 eV (46% of the mean size) in rev-vdW-DF2, 0.50 (55%) in r²SCAN+rVV10, 0.35 (39%) in optB88-vdW and 0.16 (18%) in RPBE. On average rev-vdW-DF2 put the 7 from the gas 0.56 eV (77%) too low, the 5 splittings on the surface 0.29 eV (31%) too low and the 3 recombinations 0.28 eV (22%) too high. In rev-vdW-DF2, 29 differences between them of over 0.2 eV (0.87 on average) were 58% off, and 86% had the right sign. So rev-vdW-DF2 missed our pass mark (0.2 eV and 25%, with differences under 50% off and 85% right in sign). RPBE met it. Trends between faces are barely tested. No measured case had a halogen, a precursor or a large ligand, or was on Mo or a silicide.", "A random 162 steps were searched again on PET-MAD alone, about three times as hard and from another seed. In rev-vdW-DF2 its top was over 0.1 eV lower (about 14% of a typical barrier) in 24, and that much higher in 11. Only 10 of the lower ones were converged saddles that lead to the products, and those were at most 0.5 eV lower.", "As a test of the program alone, VASP made r²SCAN+rVV10 single points on the same structures for 1099 steps of smaller fragments without spin. Its barriers differed from our DFT code's by a mean 0.004 eV (0.6% of their mean size), and by at most 0.03."], "outcome": "The top is a saddle that was converged on DFT's forces, with a negative curvature along its mode. DFT relaxations from its two sides gave the structures before and after it. Those could stop at 0.05 eV/Å, so either may be a shelf and no true minimum.", "top_above_the_reactants_eV": {"rev-vdW-DF2": 1.29, "r²SCAN+rVV10": 1.36, "optB88-vdW": 1.27, "RPBE": 1.38, "range": "0.11 eV, 8% of their mean size (0.09 eV without RPBE)"}, "top_above_the_free_molecule_eV": {"rev-vdW-DF2": -3.62, "r²SCAN+rVV10": -4.24, "optB88-vdW": -3.43, "RPBE": -1.26, "range": "2.98 eV, 95% of their mean size (0.81 eV without RPBE)", "signs": "agree"}, "reaction_energy_eV": {"rev-vdW-DF2": -0.01, "r²SCAN+rVV10": -0.09, "optB88-vdW": 0.02, "RPBE": 0.12, "range": "0.21 eV, of values near zero (0.11 eV without RPBE)", "signs": "differ, but only by RPBE's"}, "rates": {"about": "By transition-state theory, at kT/h over the highest in free energy of the top and the two sides, with no tunnelling, diffusion or count of equivalent paths. Where two fragments meet, a constant is per site, and is to be multiplied by both coverages. The adsorbate's atoms vibrate harmonically on a rigid slab, with imaginary modes and those under 50 cm⁻¹ raised to that, which understates the entropy of what is loosely bound.", "°C": [200, 300, 400], "forward": {"rev-vdW-DF2_zero_point_change_to_the_top_eV": -0.07, "rev-vdW-DF2_prefactor_over_the_top_at_300_°C_per_s": "3.0e+12", "log10_rate_constant_per_s": {"rev-vdW-DF2": [-0.6, 1.7, 3.4], "r²SCAN+rVV10": [-1.4, 1.1, 2.8], "optB88-vdW": [-0.4, 1.9, 3.5], "RPBE": [-1.5, 1.0, 2.7], "range": [1.1, 0.9, 0.8], "range_without_RPBE": [1.0, 0.8, 0.7]}}, "backward": {"rev-vdW-DF2_zero_point_change_to_the_top_eV": 0.01, "rev-vdW-DF2_prefactor_over_the_top_at_300_°C_per_s": "2.7e+12", "log10_rate_constant_per_s": {"rev-vdW-DF2": [-1.5, 0.9, 2.6], "r²SCAN+rVV10": [-3.2, -0.5, 1.5], "optB88-vdW": [-1.0, 1.3, 3.0], "RPBE": [-1.1, 1.2, 2.9], "range": [2.2, 1.8, 1.5], "range_without_RPBE": [2.2, 1.8, 1.5]}}, "from_the_gas": {"about": "Of an ideal gas that is trapped at every collision, and then either leaves or takes this step, on 15 sites a nm².", "collisions_per_site_and_s_at_10_Pa": [7800.0, 7100.0, 6600.0], "log10_chance_per_collision": {"rev-vdW-DF2": [0.0, 0.0, 0.0], "r²SCAN+rVV10": [0.0, 0.0, 0.0], "optB88-vdW": [0.0, 0.0, 0.0], "RPBE": [0.0, 0.0, 0.0], "range": [0.0, 0.0, 0.0], "range_without_RPBE": [0.0, 0.0, 0.0]}}}, "in_rev-vdW-DF2": {"apart": {"cyclo[C(CHCHO)CHCHCHCH]*": "O to 1 Rh; C to 1 Rh (×6); C to 2 Rh", "cyclo[C(CHCH)CHCHCHCH]*": "C to 2 Rh; C to 1 Rh (×6)", "O*": "O to 4 Rh"}, "along_the_path": {"before": {"eV_against_the_top_on_the_structures_mesh": -0.95, "parting_O1–C2_Å": 1.35, "bonded": "O to 2 Rh; C to 1 Rh (×7)"}, "top": {"eV_against_the_top_on_the_structures_mesh": 0.0, "parting_O1–C2_Å": 2.05, "bonded": "O to 2 Rh; C to 1 Rh (×7)"}, "after": {"eV_against_the_top_on_the_structures_mesh": -1.19, "parting_O1–C2_Å": 4.46, "bonded": "O to 2 Rh; C to 2 Rh; C to 1 Rh (×6)"}}, "at_the_top": {"bonds_to_the_slab_Å": {"O1–Rh(s)": [1.92, 2.0], "C2–Rh(s)": [1.97], "C4–Rh(s)": [2.13], "C6–Rh(s)": [2.19], "C7–Rh(s)": [2.1], "C9–Rh(s)": [2.31], "C11–Rh(s)": [2.2], "C13–Rh(s)": [2.16]}, "own_bonds_Å": {"C2–C4": 1.46, "C4–C6": 1.44, "C6–C7": 1.48, "C7–C9": 1.46, "C9–C11": 1.43, "C6–C13": 1.49, "C11–C13": 1.46}, "bader_charge_e": -0.86, "bader_charges_e": {"O1": -0.73, "C2": -0.05, "C4": -0.07, "C6": -0.06, "C7": -0.09, "C9": -0.09, "C11": -0.09, "C13": -0.1}, "work_function_eV": {"clean": 5.37, "with_it": 4.57}, "d_band_centre_of_the_bonded_atoms_when_clean_eV": -1.69, "largest_move_of_a_slab_atom_Å": 0.21, "wavenumbers_cm-1": "381i 96 128 175 274 295 346 356 391 413 463 491 520 576 607 660 740 756 762 766 795 826 863 873 956 966 1016 1031 1063 1122 1207 1236 1291 1319 1342 1401 2973 2987 3017 3041 3094 3109", "structure_Å": "O1 0.00 0.00 1.45; C2 -1.99 0.27 1.86; H3 -1.71 0.95 2.68; C4 -2.13 -1.16 2.10; H5 -1.24 -1.65 2.51; C6 -3.27 -2.03 2.00; C7 -4.72 -1.75 2.03; H8 -5.10 -0.86 2.54; C9 -5.39 -3.05 2.14; H10 -6.42 -3.15 2.49; C11 -4.42 -4.10 2.16; H12 -4.59 -5.09 2.59; C13 -3.08 -3.51 2.05; H14 -2.23 -3.92 2.61; Rh(s) 0.21 -1.46 0.10; Rh(s) 0.19 1.34 0.08; Rh(s) -2.52 1.18 0.20; Rh(s) -2.50 -1.51 0.02; Rh(s) -5.21 -1.43 0.01; Rh(s) -5.25 -4.16 0.12; Rh(s) -2.53 -4.15 0.07"}}, "notes": ["No barrier was sought between the gas and its adsorbed state."], "run_times": ["a search for a fragment's poses with the learned potential PET-MAD (94 atoms): 1,218 s on 16 vCPUs (Intel Xeon).", "a search for a step's saddles with the learned potential PET-MAD (94 atoms): 1,651 s on 16 vCPUs (AMD EPYC).", "rev-vdW-DF2 search for a saddle and its ends in our DFT code, with the learned potential PET-MAD choosing the steps, 2 runs (94 atoms): 732 to 980 s each on 16 vCPUs (AMD EPYC).", "rev-vdW-DF2 relaxation of a slab in our DFT code (80 atoms): 67 s on 16 vCPUs (Intel Xeon).", "rev-vdW-DF2 single point on a slab in our DFT code, with a search for lower electronic states, 3 runs (80 to 94 atoms): 26 to 1,360 s each on 16 vCPUs (AMD EPYC, Intel Xeon).", "r²SCAN+rVV10 single point on a slab in our DFT code, with a search for lower electronic states, 2 runs (80 to 94 atoms): 256 to 309 s each on 16 vCPUs (Intel Xeon).", "optB88-vdW single point on a slab in our DFT code, with a search for lower electronic states, 2 runs (80 to 94 atoms): 71 to 98 s each on 16 vCPUs (AMD EPYC, Intel Xeon).", "RPBE single point on a slab in our DFT code, with a search for lower electronic states, 2 runs (80 to 94 atoms): 41 to 51 s each on 16 vCPUs (AMD EPYC, Intel Xeon).", "searches for saddles and their ends with a learned potential, and not DFT (94 atoms): 18 s on one shared H100.", "rev-vdW-DF2 force constants of an adsorbate by finite differences in our DFT code, 3 runs (94 atoms): 410 to 740 s each on 16 vCPUs (AMD EPYC, Intel Xeon)."]}